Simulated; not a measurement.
{"formula": "SrAuAl6", "space_group": "P4/mmm", "property": "relaxed structure and formation energy", "method": {"name": "r²SCAN", "program": "our DFT code", "known_error": "On alloys and other crystals with few anions or none in our tests, it missed measured formation enthalpies by 0.05 eV per atom and volumes by 1.5% on average. Its competing phases and elements may have used one too. Put on one zero, their energies agreed within 0.13 meV per atom in nine of ten, but about one magnetic run in fifty ended in another state."}, "notes": ["A learned potential took the relaxation's first steps, and DFT finished it. No distortion of lower symmetry was looked for, except any that an order of spins or orbitals brings, so the crystal may be unstable against one.", "The values with spin–orbit coupling rest on a further run, with no atom moved. All the others leave it out. In our tests on six compounds, our DFT code and VASP differed by 0.01 eV per atom on average in the coupling's effect on the formation energy.", "The hull is built from a list of measured and predicted phases of these elements, in the same method. Most of those were relaxed by a learned potential and then loosely by DFT, which in a few left the potential's cell as it was.", "In our tests the cohesive energies of 22 transition metals missed by 0.4 eV per atom on average, and a compound carries its elements' errors in proportion.", "The states at the Fermi level are averaged over about 0.1 eV.", "A label such as Al1 counts that element's sites, in the structure's order.", "The formation energy is relative to fcc Sr (ferromagnetic in r²SCAN, unlike the real metal; the moments lower that metal by about 8 meV per Sr atom), fcc Au and fcc Al.", "Our list of phases has no other structure of this formula, so none was compared."], "structure": {"cell": {"a": 4.348, "c": 8.641}, "sites": [["Sr", "1a", 0, 0, 0], ["Au", "1b", 0, 0, 0.5], ["Al", "2h", 0.5, 0.5, 0.1512], ["Al", "4i", 0, 0.5, 0.3302]], "relaxed_in": "r²SCAN", "before_relaxation": {"source": "a calculated one from the Open Quantum Materials Database", "space_group": "P4/mmm", "cell": {"a": 4.402, "c": 8.554}, "sites": [["Sr", "1a", 0, 0, 0], ["Au", "1b", 0, 0, 0.5], ["Al", "2h", 0.5, 0.5, 0.1514], ["Al", "4i", 0, 0.5, 0.3288]]}}, "values": {"formation_energy_eV_per_atom": -0.341, "energy_above_hull_meV_per_atom": 5, "cohesive_energy_eV_per_atom": 3.69, "band_gap_eV": 0.0, "states_at_fermi_level_per_eV_per_atom": 0.21, "unenhanced_sommerfeld_coefficient_mJ_per_K2_per_mol_of_atoms": 0.5, "density_g_per_cm3": 4.54, "volume_Å3_per_atom": 20.42, "magnetic_order": "none", "formation_energy_with_spin_orbit_eV_per_atom": -0.356, "band_gap_with_spin_orbit_eV": 0.0, "states_at_fermi_level_with_spin_orbit_per_eV_per_atom": 0.2, "dimensions_of_bonding": 3, "is_polar": false, "nearest_neighbours_Å": {"Al–Al": 2.61, "Au–Al": 2.62, "Sr–Al": 3.34}, "neighbours": {"Sr": "16 Al (8 at 3.34 and 8 at 3.59 Å)", "Au": "8 Al at 2.62 Å [cube]", "Al1": "5 Al (1 at 2.61 and 4 at 2.67 Å) and 4 Sr at 3.34 Å", "Al2": "2 Au at 2.62 Å, 7 Al (2 at 2.67, 1 at 2.93 and 4 at 3.07 Å) and 2 Sr at 3.59 Å"}, "lowest_mixture_of_other_formulas": [{"formula": "Sr2AuAl7", "space_group": "P4mm", "share_of_atoms": 0.625, "formation_energy_eV_per_atom": -0.408, "structure_is_by_analogy": true}, {"formula": "AuAl2", "space_group": "Fm-3m", "share_of_atoms": 0.188, "formation_energy_eV_per_atom": -0.483, "structure_is_from": "the Materials Project"}, {"formula": "Al", "share_of_atoms": 0.188}], "energy_above_that_mixture_meV_per_atom": 5}, "notes_on_the_results": {"notes": ["The relaxed crystal is itself among the listed phases, one from OQMD.", "No moments survive from a start with parallel spins."]}, "run_times": {"relaxation_and_ground_state": ["The learned potential PET-MAD, first guess at the structure, which DFT may not use (8 atoms): 19 s on 4 vCPUs (AMD EPYC).", "Our DFT code, r²SCAN single point, 4 runs (8 atoms): from 5 s (512 k-points) to 6 s (192 k-points, spin-polarised, light settings) on 4 vCPUs, summing to 22 s.", "Our DFT code, r²SCAN relaxation (8 atoms, 216 k-points, 7 steps): 9 s on 4 vCPUs (Intel Xeon 6975P-C).", "Our DFT code, r²SCAN single point with band energies (8 atoms, 294 k-points, bands at 144 k-points): 9 s on 4 vCPUs (Intel Xeon 6975P-C).", "Our DFT code, r²SCAN single point with density of states (8 atoms, 128 k-points, 1,024-point k-mesh for the density of states): 10 s on 4 vCPUs (Intel Xeon 6975P-C).", "Our DFT code, r²SCAN+SOC single point with density of states (8 atoms, 128 k-points, 1,024-point k-mesh for the density of states): 8 s on 16 vCPUs (AMD EPYC).", "Together these used 6.7 vCPU-minutes."]}}